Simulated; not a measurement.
{"formula": "LiTbO2", "space_group": "Pnma", "property": "surface energy and band edges", "of": {"face": "(1 0 0)", "termination": "O, with Li at 0.44 Å beneath it as cut"}, "method": {"name": "r²SCAN on a slab, with HSE06 for the band edges that are marked so", "program": "our DFT code", "known_error": "In our tests on ten faces, ionisation energies were on average 0.4 eV off in HSE06 and 0.8 in r²SCAN, and up to 1.1 and 1.7 too low (MgO), and seven faces' affinities 0.3 and 0.4 eV off on average, and up to 0.9 and 1.2; the surface energy is untested."}, "notes": ["The band edges are the crystal's own, and leave out the face's states in the gap.", "The cut breaks 22.3 Li–O (2.16 Å) and 11.2 Tb–O (2.42 Å) bonds per nm², for the two new faces together.", "The band edges leave out the 4f levels of Tb, which may really lie in the gap and set the ionisation energy or the affinity.", "The slab is bare and stoichiometric. A learned potential (PET-OMat) chose its cut and starting positions, from which r²SCAN relaxed it, with its middle held. A reconstruction may have been missed.", "The remaining notes are on the crystal's structure and ground state.", "Tb is calculated as trivalent, with its 4f electrons held in the core, so their moment and levels are left out. Its PAW file is pslibrary's, regenerated with an added f projector that was set by agreement with VASP.", "Tb's filled 4f level can really lie above the anions' bands, and narrow the gap greatly.", "The gap in r²SCAN is usually too narrow, unless a real 4f level lies inside it."], "caution": "The crystal's structure or ground state is in some doubt; see the notes after the results.", "structure": {"cell": {"a": 11.23, "b": 3.39, "c": 5.283}, "sites": [["Li", "4c", 0.0657, 0.25, 0.0961], ["Tb", "4c", 0.3596, 0.25, 0.0453], ["O", "4c", 0.0268, 0.25, 0.743], ["O", "4c", 0.2036, 0.25, 0.3029]], "relaxed_in": "r²SCAN", "starting_structure": "a calculated one from the Materials Project", "slab": {"atoms": 32, "thickness_A": 22.5, "surface_cell": {"a": 3.39, "b": 5.28, "gamma": 90.0}}}, "values": {"surface_energy_J_per_m2": 1.43, "ionisation_energy_eV": 6.29, "electron_affinity_eV": 1.06, "ionisation_energy_hse06_eV": 7.02, "electron_affinity_hse06_eV": 0.79, "gap_at_face_eV": 3.88, "filled_surface_states_above_valence_top_eV": 0.46, "empty_surface_states_below_conduction_bottom_eV": 0.89, "tensile_surface_stress_averaged_over_directions_N_per_m": -1.4, "outer_atoms_move_out_from_slab_middle_A": {"O": -0.27}}, "ground_state": {"method": "r²SCAN", "program": "our DFT code", "energy_above_hull_meV_per_atom": 0, "magnetic_order_without_4f_moments": "none"}, "notes_on_the_results": {"notes": ["Another cut of this face gives 1.42 J/m².", "The remaining notes are on the crystal's structure and ground state.", "Only estimates put some other structures of this formula higher, so one may still be lower. They rest on stored DFT results in VASP's r²SCAN, shifted by a fit to the scale of our DFT code's r²SCAN. Only the shift depends on structures that a learned potential relaxed."]}, "run_times": {"this_property": ["The learned potential PET-OMat, first guess at the structure, which DFT may not use (16 atoms): 8 s on 4 vCPUs (AMD EPYC).", "The learned potential PET-OMat, screening and relaxations of candidate slabs, 3 runs (at most 128 atoms): from 40 s (1 face) to 7.6 min (13 faces) on 16 vCPUs (AMD EPYC), summing to 9.9 min.", "Our DFT code, r²SCAN relaxation in a fixed cell, 2 runs (cell with vacuum): 89 s (32 atoms, 10 k-points, 5 steps) and 2.8 min (64 atoms, 6 k-points, 6 steps) on 4 vCPUs (Intel Xeon).", "Our DFT code, r²SCAN single point, 4 runs: from 8 s (16 atoms, 60 k-points) to 64 s (32 atoms, 12 k-points, cell with vacuum) on 4 vCPUs (Intel Xeon), summing to 2.5 min.", "Our DFT code, r²SCAN relaxation in a fixed cell, 5 runs (cell with vacuum): from 7 s (16 atoms, 20 k-points, 4 steps) to 54 s (96 atoms, 6 k-points, 6 steps) on 16 vCPUs (AMD EPYC), summing to 2.0 min.", "Our DFT code, r²SCAN relaxation in a fixed cell (16 atoms, 20 k-points, cell with vacuum, 5 steps): 27 s on 4 vCPUs (AMD EPYC).", "Our DFT code, r²SCAN single point, 4 runs (cell with vacuum): from 9 s (32 atoms, 24 k-points) to 39 s (96 atoms, 8 k-points) on 16 vCPUs (AMD EPYC), summing to 84 s.", "Our DFT code, r²SCAN single point, 7 runs: from 8 s (16 atoms, 12 k-points, cell with vacuum) to 31 s (32 atoms, 24 k-points, cell with vacuum) on 4 vCPUs (AMD EPYC), summing to 2.0 min.", "Our DFT code, r²SCAN single point with band energies, 4 runs (cell with vacuum): from 20 s (32 atoms, 24 k-points, bands at 37 k-points) to 69 s (96 atoms, 8 k-points, bands at 14 k-points) on 16 vCPUs (AMD EPYC), summing to 2.7 min.", "Our DFT code, r²SCAN single point with band energies, 2 runs (16 atoms, bands at 1 k-point): 8 s (24 k-points) and 9 s (32 k-points) on 4 vCPUs (AMD EPYC).", "Our DFT code, HSE06 single point with band energies (16 atoms, 24 k-points, bands at 5 k-points): 69 s on 16 vCPUs (AMD EPYC).", "Our DFT code, HSE06 single point, 4 runs (cell with vacuum): from 35 s (16 atoms, 12 k-points) to 48 min (64 atoms, 4 k-points) on 16 vCPUs (AMD EPYC), summing to 56 min.", "Together these used 20 vCPU-hours.", "These runs were for 4 cuts of its faces together."]}}